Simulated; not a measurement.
{"formula": "La5YP6", "space_group": "C2/m", "property": "relaxed structure and formation energy", "method": {"name": "r²SCAN+rVV10", "program": "dft"}, "notes": ["A learned potential took the relaxation's first steps, and DFT finished it. No distortion of lower symmetry was looked for, except any that an order of spins or orbitals brings, so the crystal may be unstable against one.", "The hull is built from a list of measured and predicted phases of these elements, in the same method. Most of those were relaxed by a learned potential and then loosely by DFT, which in a few left the potential's cell as it was.", "In our tests the cohesive energies of 22 transition metals missed by 0.4 eV per atom on average, and a compound carries its elements' errors in proportion.", "A label such as La1 counts that element's sites, in the structure's order.", "Our list of phases has no other structure of this formula, so none was compared."], "caution": "Some of these results are doubtful; see the notes after them.", "structure": {"cell": {"a": 7.336, "b": 12.705, "c": 7.335, "beta": 109.48}, "sites": [["La", "2a", 0, 0, 0], ["La", "4g", 0, 0.3326, 0], ["La", "4h", 0, 0.1664, 0.5], ["Y", "2d", 0, 0.5, 0.5], ["P", "4i", 0.2566, 0, 0.7458], ["P", "8j", 0.2445, 0.3372, 0.7452]], "relaxed_in": "r²SCAN+rVV10", "before_relaxation": {"source": "a calculated one from the Alexandria database", "space_group": "C2/m", "cell": {"a": 7.335, "b": 12.704, "c": 7.334, "beta": 109.48}, "sites": [["La", "2a", 0, 0, 0], ["La", "4g", 0, 0.3328, 0], ["La", "4h", 0, 0.1664, 0.5], ["Y", "2d", 0, 0.5, 0.5], ["P", "4i", 0.256, 0, 0.7461], ["P", "8j", 0.2448, 0.3369, 0.7454]]}}, "values": {"formation_energy_eV_per_atom": -1.815, "energy_above_hull_meV_per_atom": 15, "cohesive_energy_eV_per_atom": 5.71, "band_gap_eV": 0.0, "states_at_fermi_level_per_eV_per_atom": 0.02, "unenhanced_sommerfeld_coefficient_mJ_per_K2_per_mol_of_atoms": 0.06, "density_g_per_cm3": 4.99, "volume_Å3_per_atom": 26.85, "magnetic_order": "none", "dimensions_of_bonding": 3, "is_polar": false, "nearest_neighbours_Å": {"Y–P": 2.93, "La–P": 2.99}, "neighbours": {"La1": "6 P (4 at 2.99 and 2 at 3.06 Å) [LaP₆ octahedron]", "La2": "6 P (4 at 2.99 and 2 at 3.05 Å) [LaP₆ octahedron]", "La3": "6 P at 3.00 Å [LaP₆ octahedron]", "Y": "6 P at 2.93 Å [YP₆ octahedron]", "P1": "1 Y at 2.93 Å and 5 La (2 at 2.99, 2 at 3.00 and 1 at 3.06 Å)", "P2": "1 Y at 2.93 Å and 5 La (2 at 2.99, 2 at 3.00 and 1 at 3.05 Å)"}, "lowest_mixture_of_other_formulas": [{"formula": "LaP", "space_group": "Fm-3m", "share_of_atoms": 0.833, "formation_energy_eV_per_atom": -1.819, "structure_is_from": "the Materials Project"}, {"formula": "YP", "space_group": "Fm-3m", "share_of_atoms": 0.167, "formation_energy_eV_per_atom": -1.885, "structure_is_from": "the Materials Project"}], "energy_above_that_mixture_meV_per_atom": 15}, "notes_on_the_results": {"notes": ["The states at the Fermi level are averaged over about 0.1 eV. Its bands overlap so little that this average may be what gives it most of them, so they and the Sommerfeld coefficient are only rough.", "Through their 6 P, La1 and La2 each share edges with 10 La and 2 Y, and corners with 4 La (La–P–La 177°) and 2 Y. Through its 6 P, La3 shares edges with 9 La and 3 Y, and corners with 6 La (La–P–La 177°). Through its 6 P, Y shares edges with 12 La, and corners with 6 La.", "The formation energy is relative to double hcp La, hcp Y (ferromagnetic in r²SCAN+rVV10, unlike the real metal; the moments lower that metal by about 40 meV per Y atom) and black P (measured enthalpies usually start from red P or else from white P, which lies higher).", "The relaxed crystal is itself among the listed phases, one from Alexandria.", "No lower state came from starting with parallel spins.", "Any gap is under 0.05 eV, as the valence and conduction bands touch or nearly do.", "Its bands, in r²SCAN+rVV10, touch or overlap only slightly, and that functional can close a real gap."], "on_the_method": {"known_error": "On compounds with a large volume per atom in our tests, it missed measured formation enthalpies by 0.06 eV per atom and volumes by 1.7% on average. Its competing phases and elements may have used any of our builds. Put on one zero, their energies agreed within 0.13 meV per atom in nine of ten, but about one magnetic run in fifty ended in another state."}}, "run_times": {"relaxation_and_ground_state": ["The learned potential PET-MAD, first guess at the structure, which DFT may not use (12 atoms): 13 s on 4 vCPUs (AMD EPYC).", "r²SCAN+rVV10 single point (12 atoms, 36 k-points, spin-polarised): 23 s on 4 vCPUs (AMD EPYC).", "r²SCAN+rVV10 single point, 4 runs (12 atoms): from 6 s (5×5×5 k-mesh, light settings) to 13 s (5×5×5 k-mesh, spin-polarised, light settings) on 16 vCPUs (AMD EPYC), summing to 43 s.", "r²SCAN+rVV10 relaxation (12 atoms, 5×5×5 k-mesh, 4 steps): 13 s on 16 vCPUs (AMD EPYC).", "r²SCAN+rVV10 single point with band energies, 3 runs (12 atoms, 135 k-points): from 10 s (bands at 27 k-points) to 18 s (bands at 241 k-points) on 16 vCPUs (AMD EPYC), summing to 39 s.", "Together these used 28 vCPU-minutes."]}}